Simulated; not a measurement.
{"formula": "TiTa2Te6", "space_group": "C2/m", "property": "magnetic ground state among collinear orders", "method": {"name": "r²SCAN+rVV10", "program": "dft", "known_error": "On metals with no moment on V to Ni or in an f shell in our tests, it told rightly whether a magnet has a net moment or is an antiferromagnet in 4 of 7, gave moments to 7 of 18 that have no magnetic order, and made weak magnets' moments several times too large. Its competing phases and elements may have used any of our builds. Put on one zero, their energies agreed within 0.13 meV per atom in nine of ten, but about one magnetic run in fifty ended in another state."}, "notes": ["The moments are spins alone, and a site's is that within a sphere whose radius is about 0.4 of its atom's shortest bond.", "The values leave out spin–orbit coupling."], "caution": "Some of these results are doubtful; see the notes after them.", "structure": {"cell": {"a": 17.566, "b": 3.709, "c": 8.203, "beta": 110.83}, "sites": [["Ti", "2a", 0, 0, 0], ["Ta", "4i", 0.3271, 0, 0.6538], ["Te", "4i", 0.1617, 0, 0.5902], ["Te", "4i", 0.1676, 0, 0.086], ["Te", "4i", 0.4989, 0, 0.7512]], "relaxed_in": "r²SCAN+rVV10", "starting_structure": "a calculated one from the Alexandria database"}, "values": {"magnetic_order": "antiferromagnetic", "kind_of_order_is_decided_in_this_method": false, "net_moment_μB_per_formula_unit": 0.0, "site_moments_μB": {"Ta": [0.16, -0.16]}, "list_of_orders": [{"order": "parallel spins", "energy_meV_per_magnetic_atom": 0}, {"order": "the ground state's order (spins opposed in all of the Ta–Ta pairs at 7.33 Å)", "energy_meV_per_magnetic_atom": 0.4}, {"order": "no moments", "energy_meV_per_magnetic_atom": 0.9}]}, "ground_state": {"method": "r²SCAN+rVV10", "program": "dft", "energy_above_hull_meV_per_atom": 30}, "notes_on_the_results": {"notes": ["By their coarse meshes of k-points, the list's energies can be several meV off.", "The magnetic order is undecided, since the lowest states are too close to rank with confidence. The values are for one of them. Spins are parallel out to 6.68 Å, and opposed in all of the Ta–Ta pairs at 7.35 Å and in none at 7.42 Å. DFT often gives a metal weak moments that the real one lacks, so this one's may not be real.", "This is the lowest state found from 14 collinear starts. The list's distances and energies, per Ta, are from rougher runs with fewer k-points, on the structure relaxed from parallel spins. With the two compared states relaxed and with the full k-points, this state lies 0.3 meV per Ta below the state without moments."]}}